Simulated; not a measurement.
{"material": "RhPb on diamond(110)", "family": "contacts to diamond", "design": {"semiconductor": "diamond", "face": "(110)", "contact": "RhPb", "termination": null}, "name": "RhPb on diamond(110)", "semiconductor": "diamond", "semiconductor_face": "(110)", "contact": "RhPb", "contact_structure": "relaxed from COD 1537877", "contact_space_group": "P6/mmm", "spin": "none, so any magnetic order is left out", "terminating_element": null, "segregated_element": null, "method": "Periodic cells of alternating semiconductor and contact, each with two interfaces and its own orientation of the contact, which takes the strain. The learned potential PET-MAD chose each cell's endings and arrangement. Our DFT code then relaxed all but the semiconductor's middle in r²SCAN (PAW, 480 eV). A barrier joins r²SCAN's Fermi level to the bulk's HSE06 band edges through the electrostatic potential in that middle, with spin–orbit coupling in the valence edge. It and the interface energy are means of the cell's two interfaces. The interface energy is against the bulk semiconductor and the strained contact, whose strain energy is the learned potential's, at the chemical potentials given, which are in the middle of any range that is left free, and against the pure element for any added atoms. That with no reservoir has each cell at the potentials that favour it least, of those that the two crystals allow. A relaxation has settled once its forces are under 0.12 eV/Å and the next step promises under 0.03 eV, or once they are under 0.35 eV/Å and two steps have gained under 0.03 eV.", "check_against_measurements": {"summary": "This method failed its comparison with measurements on such contacts. Against published hole barriers of 38 contacts on bare or terminated diamond, it was 0.62 eV off (root mean square), and 0.31 eV too high on average. The difference between two contacts or terminations was 0.66 eV off, which ties with the 0.67 eV of predicting none. Compounds and interface energies are unchecked. That comparison came before terminated faces were made to keep their order, and a rerun of most of those cases was no better. The calculated gap is 5.30 eV, against a measured 5.47 (as quoted by Baumann and Nemanich, Journal of Applied Physics 83, 2072, 1998). So these values are this method's, and aren't known to be a real contact's.", "properties": {}}, "notes": ["with one cell, the barrier is that of the arrangement found, and another search could give a different one", "every interface is clean and at 0 K; the search lets the outer 3 to 4 Å of each crystal mix, which for a reactive metal can take up most or all of the contact, as that may be only 11 Å thick", "the search is short and can miss the lowest arrangement, and the barriers have no image lowering or band bending", "the k-mesh is shifted to leave out the zone's centre, so states at a band's very edge aren't sampled; a negative barrier means that the Fermi level lies in the band, and its size is rough", "VASP supplied the band edges' small steps from the k-mesh to the true extrema, and the spin–orbit shift"], "electron_barrier_eV": 4.27, "hole_barrier_eV": 1.02, "hse06_band_gap_eV": 5.3, "interface_energy_J_per_m2": 4.03, "interface_energy_with_no_reservoir_J_per_m2": 4.08, "values_are": "means over the cells", "cells_without_a_result": 0, "barrier_standard_error_eV": 0.14, "barrier_standard_error_is": "from the 0.14 eV by which such a contact's cells usually scatter", "chemical_potentials_against_the_elements_eV": {"C": 0.0, "Rh": -0.15, "Pb": -0.15}, "cells": [{"contact_face": "(11-21)", "contact_strains_percent": [6.1, -3.1], "area_angstrom2": 53.8, "formula": "C168Pb16Rh18", "electron_barrier_eV": 4.27, "hole_barrier_eV": 1.02, "interface_energy_J_per_m2": 4.03, "k_mesh": [4, 4, 1], "largest_force_eV_per_angstrom": 0.279, "relaxation_settled": true, "thickest_mixed_layer_angstrom": 0.0, "contact_atoms": 34, "contact_atoms_over_3.6_angstrom_from_the_semiconductors": 20, "structure_from_the_learned_potential": {"lattice_angstrom": [[0.0, 7.121, 0.0], [-7.553, 0.0, 0.0], [2.759, -3.254, 31.126]], "species": ["Rh", "Pb", "Pb", "Pb", "Pb", "Rh", "Rh", "Rh", "Rh", "C", "C", "C", "C", "C", "C", "C", "C", "C", "C", "C", "C", "C", "C", "C", "C", "C", "C", "C", "C", "C", "C", "C", "C", "C", "C", "C", "C", "C", "C", "C", "C", "C", "C", "C", "C", "C", "C", "C", "C", "C", "C", "C", "C", "C", "C", "C", "C", "C", "C", "C", "C", "C", "C", "C", "C", "C", "C", "C", "C", "C", "C", "C", "C", "C", "C", "C", "C", "C", "C", "C", "C", "C", "C", "C", "C", "C", "C", "C", "C", "C", "C", "C", "C", "C", "C", "C", "C", "C", "C", "C", "C", "C", "C", "C", "C", "C", "C", "C", "C", "C", "C", "C", "C", "C", "C", "C", "C", "C", "C", "C", "C", "C", "C", "C", "C", "C", "C", "C", "C", "C", "C", "C", "C", "C", "C", "C", "C", "C", "C", "C", "C", "C", "C", "C", "C", "C", "C", "C", "C", "C", "C", "C", "C", "C", "C", "C", "C", "C", "C", "C", "C", "C", "C", "C", "C", "C", "C", "C", "C", "C", "C", "C", "C", "C", "C", "C", "C", "Rh", "Rh", "Rh", "Pb", "Pb", "Rh", "Pb", "Pb", "Rh", "Pb", "Rh", "Rh", "Pb", "Rh", "Pb", "Pb", "Rh", "Rh", "Pb", "Rh", "Pb", "Pb", "Rh", "Rh", "Pb"], "cartesian_positions_angstrom": [[-0.901, 6.322, -13.529], [-4.652, 2.565, -13.234], [-5.96, 5.887, -12.371], [-1.32, 4.177, -11.78], [-2.462, 0.142, -11.503], [-4.888, 0.839, -10.937], [-7.522, 0.73, -10.939], [-6.414, 3.687, -10.923], [-3.769, 3.709, -10.893], [-5.024, 6.202, -9.472], [-1.226, 1.841, -9.483], [-2.575, 2.614, -9.467], [-6.302, 5.362, -9.471], [-3.767, 5.324, -9.467], [-0.009, 6.227, -9.469], [-2.511, 6.147, -9.425], [-1.258, 5.412, -9.412], [-7.517, 2.665, -9.402], [-6.304, 1.784, -9.383], [-3.815, 1.772, -9.369], [-5.027, 2.651, -9.369], [-1.247, 4.436, -8.225], [-2.521, 0.009, -8.213], [-1.255, 0.9, -8.215], [-2.52, 3.557, -8.21], [-5.039, 7.096, -8.184], [-7.554, 0.006, -8.189], [-3.776, 4.448, -8.182], [-7.536, 3.583, -8.187], [-6.293, 4.472, -8.183], [-3.792, 0.856, -8.168], [-6.29, 0.86, -8.166], [-5.04, 3.592, -8.166], [-2.513, 6.237, -6.927], [-1.259, 1.784, -6.934], [-2.518, 2.668, -6.934], [-0.007, 6.235, -6.924], [-5.035, 6.222, -6.917], [-1.263, 5.342, -6.932], [-3.779, 1.774, -6.911], [-3.771, 5.341, -6.924], [0.002, 2.675, -6.924], [-6.289, 1.78, -6.91], [-6.298, 5.349, -6.92], [-5.035, 2.678, -6.911], [-0.005, 0.001, -5.662], [-2.511, 3.556, -5.669], [-1.26, 0.894, -5.67], [-2.517, 7.124, -5.662], [-5.04, -0.006, -5.66], [-3.784, 0.888, -5.655], [-1.255, 4.451, -5.67], [-6.296, 0.892, -5.653], [0.001, 3.557, -5.663], [-6.296, 4.451, -5.664], [-3.765, 4.454, -5.663], [-5.03, 3.568, -5.658], [-7.552, 6.232, -4.405], [-2.518, 2.671, -4.406], [-5.036, 6.227, -4.402], [-2.515, 6.227, -4.405], [-1.256, 5.342, -4.407], [-3.775, 1.782, -4.402], [-1.261, 1.781, -4.407], [-0.003, 2.67, -4.404], [-6.293, 1.787, -4.399], [-3.775, 5.341, -4.404], [-6.296, 5.34, -4.406], [-5.032, 2.675, -4.405], [0.0, 0.0, -3.147], [-1.259, 4.451, -3.147], [0.0, 3.561, -3.147], [-1.259, 0.89, -3.147], [-5.036, 0.0, -3.147], [-6.294, 4.451, -3.147], [-5.036, 3.561, -3.147], [-6.294, 0.89, -3.147], [-2.518, 0.0, -3.147], [-3.777, 4.451, -3.147], [-2.518, 3.561, -3.147], [-3.777, 0.89, -3.147], [-6.294, 1.78, -1.888], [0.0, 6.231, -1.888], [-6.294, 5.341, -1.888], [0.0, 2.67, -1.888], [-3.777, 1.78, -1.888], [-5.036, 6.231, -1.888], [-3.777, 5.341, -1.888], [-5.036, 2.67, -1.888], [-1.259, 1.78, -1.888], [-2.518, 6.231, -1.888], [-1.259, 5.341, -1.888], [-2.518, 2.67, -1.888], [-5.036, 3.561, -0.629], [-6.294, 0.89, -0.629], [-5.036, 0.0, -0.629], [-6.294, 4.451, -0.629], [-2.518, 3.561, -0.629], [-3.777, 0.89, -0.629], [-2.518, 0.0, -0.629], [-3.777, 4.451, -0.629], [0.0, 3.561, -0.629], [-1.259, 0.89, -0.629], [0.0, 0.0, -0.629], [-1.259, 4.451, -0.629], [-3.777, 5.341, 0.629], [-5.036, 2.67, 0.629], [-3.777, 1.78, 0.629], [-5.036, 6.231, 0.629], [-1.259, 5.341, 0.629], [-2.518, 2.67, 0.629], [-1.259, 1.78, 0.629], [-2.518, 6.231, 0.629], [-6.294, 5.341, 0.629], [-7.553, 2.67, 0.629], [-6.294, 1.78, 0.629], [-7.553, 6.231, 0.629], [-2.518, 0.0, 1.888], [-3.777, 4.451, 1.888], [-2.518, 3.561, 1.888], [-3.777, 0.89, 1.888], [0.0, 0.0, 1.888], [-1.259, 4.451, 1.888], [0.0, 3.561, 1.888], [-1.259, 0.89, 1.888], [-5.036, 0.0, 1.888], [-6.294, 4.451, 1.888], [-5.036, 3.561, 1.888], [-6.294, 0.89, 1.888], [-1.259, 1.78, 3.147], [-2.518, 6.231, 3.147], [-1.259, 5.341, 3.147], [-2.518, 2.67, 3.147], [-6.294, 1.78, 3.147], [-7.553, 6.231, 3.147], [-6.294, 5.341, 3.147], [-7.553, 2.67, 3.147], [-3.777, 1.78, 3.147], [-5.036, 6.231, 3.147], [-3.777, 5.341, 3.147], [-5.036, 2.67, 3.147], [-1.257, 0.888, 4.396], [-2.518, -0.005, 4.4], [-0.001, -0.008, 4.396], [-1.26, 4.443, 4.395], [0.004, 3.57, 4.398], [-2.527, 3.568, 4.403], [-6.3, 0.888, 4.404], [-5.034, 3.562, 4.417], [-6.292, 4.457, 4.419], [-3.777, 0.884, 4.415], [-5.038, -0.001, 4.427], [-3.78, 4.456, 4.427], [-1.263, 1.83, 5.625], [-7.558, 2.685, 5.646], [-0.014, 6.203, 5.658], [-2.521, 2.678, 5.656], [-6.314, 1.794, 5.662], [-1.259, 5.319, 5.654], [-2.508, 6.205, 5.667], [-5.037, 2.65, 5.691], [-3.77, 1.78, 5.685], [-6.298, 5.349, 5.71], [-3.771, 5.357, 5.735], [-5.037, 6.237, 5.735], [-1.26, 0.905, 6.807], [-0.052, 0.031, 6.844], [-2.471, 0.025, 6.859], [-5.037, 3.612, 6.888], [-6.348, 0.864, 6.89], [-6.283, 4.392, 6.922], [-2.513, 3.565, 6.927], [-3.735, 0.832, 6.941], [-1.249, 4.427, 6.932], [-7.532, 3.568, 6.933], [-5.059, 0.083, 6.965], [-3.768, 4.383, 6.986], [-1.304, 6.153, 8.347], [-7.493, 1.915, 8.384], [-2.519, 1.974, 8.404], [-5.996, 5.923, 8.905], [-5.011, 2.461, 8.948], [-3.563, 4.808, 9.28], [-1.022, 3.938, 9.857], [-2.673, 0.092, 10.578], [-6.194, 3.624, 11.071], [-3.587, 3.507, 11.869], [-4.783, 5.944, 11.728], [-1.21, 2.078, 11.804], [-6.254, 1.018, 11.824], [-3.609, 1.059, 13.123], [-7.3, 4.541, 13.244], [-0.991, 0.866, 14.242], [-2.169, 3.327, 14.214], [-5.992, 6.846, 14.276], [-3.476, 5.72, 14.271], [-0.843, 5.577, 15.44], [-4.702, 2.058, 15.359], [-5.673, 5.639, 16.811], [-7.233, 0.668, 16.769], [-3.202, 4.382, 16.674], [-0.726, 3.116, 16.564]]}, "structure_relaxed_in_r2scan": {"lattice_angstrom": [[0.0, 7.121, 0.0], [-7.553, 0.0, 0.0], [2.728, -3.362, 30.966]], "species": ["Rh", "Pb", "Pb", "Pb", "Pb", "Rh", "Rh", "Rh", "Rh", "C", "C", "C", "C", "C", "C", "C", "C", "C", "C", "C", "C", "C", "C", "C", "C", "C", "C", "C", "C", "C", "C", "C", "C", "C", "C", "C", "C", "C", "C", "C", "C", "C", "C", "C", "C", "C", "C", "C", "C", "C", "C", "C", "C", "C", "C", "C", "C", "C", "C", "C", "C", "C", "C", "C", "C", "C", "C", "C", "C", "C", "C", "C", "C", "C", "C", "C", "C", "C", "C", "C", "C", "C", "C", "C", "C", "C", "C", "C", "C", "C", "C", "C", "C", "C", "C", "C", "C", "C", "C", "C", "C", "C", "C", "C", "C", "C", "C", "C", "C", "C", "C", "C", "C", "C", "C", "C", "C", "C", "C", "C", "C", "C", "C", "C", "C", "C", "C", "C", "C", "C", "C", "C", "C", "C", "C", "C", "C", "C", "C", "C", "C", "C", "C", "C", "C", "C", "C", "C", "C", "C", "C", "C", "C", "C", "C", "C", "C", "C", "C", "C", "C", "C", "C", "C", "C", "C", "C", "C", "C", "C", "C", "C", "C", "C", "C", "C", "C", "Rh", "Rh", "Rh", "Pb", "Pb", "Rh", "Pb", "Pb", "Rh", "Pb", "Rh", "Rh", "Pb", "Rh", "Pb", "Pb", "Rh", "Rh", "Pb", "Rh", "Pb", "Pb", "Rh", "Rh", "Pb"], "cartesian_positions_angstrom": [[-0.885, 6.372, -13.468], [-4.603, 2.623, -13.218], [-5.886, 5.843, -12.373], [-1.287, 4.22, -11.679], [-2.446, 0.207, -11.455], [-4.889, 0.844, -10.993], [-7.484, 0.705, -10.934], [-6.392, 3.709, -10.908], [-3.759, 3.731, -10.89], [-5.022, 6.204, -9.482], [-1.215, 1.844, -9.476], [-2.573, 2.622, -9.469], [-6.303, 5.359, -9.468], [-3.768, 5.326, -9.457], [0.001, 6.249, -9.458], [-2.515, 6.155, -9.413], [-1.252, 5.421, -9.405], [-7.513, 2.669, -9.379], [-6.311, 1.783, -9.38], [-3.822, 1.787, -9.369], [-5.028, 2.671, -9.364], [-1.253, 4.442, -8.218], [-2.522, 0.009, -8.212], [-1.258, 0.9, -8.214], [-2.52, 3.554, -8.207], [-5.038, 7.102, -8.196], [-7.551, 0.014, -8.186], [-3.778, 4.445, -8.179], [-7.546, 3.59, -8.179], [-6.295, 4.469, -8.181], [-3.79, 0.86, -8.182], [-6.286, 0.868, -8.165], [-5.042, 3.587, -8.156], [-2.513, 6.226, -6.937], [-1.26, 1.787, -6.936], [-2.519, 2.666, -6.935], [-0.002, 6.236, -6.927], [-5.038, 6.223, -6.928], [-1.257, 5.344, -6.927], [-3.779, 1.774, -6.918], [-3.775, 5.341, -6.924], [0.001, 2.672, -6.924], [-6.29, 1.78, -6.914], [-6.297, 5.346, -6.918], [-5.034, 2.673, -6.911], [-0.003, 0.002, -5.664], [-2.517, 3.556, -5.668], [-1.26, 0.89, -5.673], [-2.513, 7.118, -5.672], [-5.033, -0.003, -5.668], [-3.773, 0.885, -5.663], [-1.261, 4.447, -5.667], [-6.292, 0.886, -5.662], [-0.003, 3.559, -5.666], [-6.298, 4.449, -5.66], [-3.774, 4.447, -5.666], [-5.036, 3.56, -5.656], [-7.554, 6.231, -4.406], [-2.516, 2.666, -4.406], [-5.034, 6.232, -4.407], [-2.521, 6.23, -4.408], [-1.261, 5.344, -4.407], [-3.777, 1.779, -4.406], [-1.257, 1.779, -4.41], [0.0, 2.671, -4.406], [-6.296, 1.777, -4.406], [-3.777, 5.338, -4.408], [-6.293, 5.342, -4.405], [-5.037, 2.668, -4.402], [0.0, 0.0, -3.147], [-1.259, 4.451, -3.147], [0.0, 3.561, -3.147], [-1.259, 0.89, -3.147], [-5.036, 0.0, -3.147], [-6.294, 4.451, -3.147], [-5.036, 3.561, -3.147], [-6.294, 0.89, -3.147], [-2.518, 0.0, -3.147], [-3.777, 4.451, -3.147], [-2.518, 3.561, -3.147], [-3.777, 0.89, -3.147], [-6.294, 1.78, -1.888], [0.0, 6.231, -1.888], [-6.294, 5.341, -1.888], [0.0, 2.67, -1.888], [-3.777, 1.78, -1.888], [-5.036, 6.231, -1.888], [-3.777, 5.341, -1.888], [-5.036, 2.67, -1.888], [-1.259, 1.78, -1.888], [-2.518, 6.231, -1.888], [-1.259, 5.341, -1.888], [-2.518, 2.67, -1.888], [-5.036, 3.561, -0.629], [-6.294, 0.89, -0.629], [-5.036, 0.0, -0.629], [-6.294, 4.451, -0.629], [-2.518, 3.561, -0.629], [-3.777, 0.89, -0.629], [-2.518, 0.0, -0.629], [-3.777, 4.451, -0.629], [0.0, 3.561, -0.629], [-1.259, 0.89, -0.629], [0.0, 0.0, -0.629], [-1.259, 4.451, -0.629], [-3.777, 5.341, 0.629], [-5.036, 2.67, 0.629], [-3.777, 1.78, 0.629], [-5.036, 6.231, 0.629], [-1.259, 5.341, 0.629], [-2.518, 2.67, 0.629], [-1.259, 1.78, 0.629], [-2.518, 6.231, 0.629], [-6.294, 5.341, 0.629], [-7.553, 2.67, 0.629], [-6.294, 1.78, 0.629], [-7.553, 6.231, 0.629], [-2.518, 0.0, 1.888], [-3.777, 4.451, 1.888], [-2.518, 3.561, 1.888], [-3.777, 0.89, 1.888], [0.0, 0.0, 1.888], [-1.259, 4.451, 1.888], [0.0, 3.561, 1.888], [-1.259, 0.89, 1.888], [-5.036, 0.0, 1.888], [-6.294, 4.451, 1.888], [-5.036, 3.561, 1.888], [-6.294, 0.89, 1.888], [-1.259, 1.78, 3.147], [-2.518, 6.231, 3.147], [-1.259, 5.341, 3.147], [-2.518, 2.67, 3.147], [-6.294, 1.78, 3.147], [-7.553, 6.231, 3.147], [-6.294, 5.341, 3.147], [-7.553, 2.67, 3.147], [-3.777, 1.78, 3.147], [-5.036, 6.231, 3.147], [-3.777, 5.341, 3.147], [-5.036, 2.67, 3.147], [-1.261, 0.891, 4.393], [-2.521, -0.002, 4.399], [0.001, 0.0, 4.394], [-1.262, 4.446, 4.399], [0.004, 3.574, 4.397], [-2.528, 3.569, 4.407], [-6.293, 0.886, 4.404], [-5.031, 3.56, 4.412], [-6.288, 4.456, 4.412], [-3.776, 0.886, 4.417], [-5.033, 0.002, 4.418], [-3.782, 4.456, 4.429], [-1.255, 1.828, 5.623], [-7.555, 2.692, 5.651], [-0.014, 6.21, 5.648], [-2.514, 2.672, 5.659], [-6.311, 1.794, 5.657], [-1.258, 5.326, 5.654], [-2.507, 6.212, 5.665], [-5.034, 2.648, 5.68], [-3.766, 1.78, 5.682], [-6.3, 5.35, 5.693], [-3.772, 5.366, 5.738], [-5.04, 6.243, 5.721], [-1.255, 0.919, 6.81], [-0.055, 0.03, 6.834], [-2.465, 0.026, 6.854], [-5.032, 3.601, 6.872], [-6.353, 0.875, 6.885], [-6.285, 4.395, 6.9], [-2.511, 3.564, 6.934], [-3.732, 0.836, 6.946], [-1.251, 4.446, 6.93], [-7.542, 3.568, 6.936], [-5.066, 0.091, 6.951], [-3.766, 4.371, 6.954], [-1.287, 6.151, 8.361], [-7.488, 1.942, 8.398], [-2.486, 1.96, 8.437], [-6.046, 5.821, 8.804], [-4.982, 2.395, 8.873], [-3.598, 4.805, 9.219], [-1.103, 3.95, 9.832], [-2.759, 0.058, 10.491], [-6.245, 3.653, 10.906], [-3.648, 3.496, 11.791], [-4.841, 5.947, 11.662], [-1.284, 1.994, 11.674], [-6.298, 1.04, 11.752], [-3.66, 1.046, 13.019], [-7.247, 4.568, 13.144], [-1.032, 0.842, 14.164], [-2.214, 3.284, 14.104], [-5.989, 6.868, 14.211], [-3.481, 5.7, 14.192], [-0.852, 5.546, 15.308], [-4.716, 2.069, 15.25], [-5.698, 5.597, 16.695], [-7.26, 0.626, 16.72], [-3.211, 4.345, 16.614], [-0.706, 3.095, 16.419]]}}], "run_times": ["structure search with the learned potential PET-MAD (202 atoms): 863 s on 16 vCPUs (Intel Xeon).", "r²SCAN relaxation in our DFT code (202 atoms): 297 s on 16 vCPUs (Intel Xeon).", "r²SCAN single point in our DFT code (202 atoms): 816 s on 16 vCPUs (Intel Xeon)."]}